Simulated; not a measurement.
{"step": "CH2NH* → CH2* + NH*", "face": "Rh(111)", "about": "Part of a network of reactions for the thermal atomic layer deposition of Rh on itself. The slab was cut from the crystal at rev-vdW-DF2's lattice (a = 3.811 Å), and is 6.6 Å thick, with its lowest 50% of atoms held. In rev-vdW-DF2's tests of this slab with Cl, CO and an adatom, a finer k-mesh than the energies' moved an energy of adsorption by up to 0.01 eV (0.6%), a wider cell (where the site was the same) by 0.04 eV (2.1%), and more held layers by 0.06 eV (3.0%), where the percentages are of those energies' mean size. The clean slab has no moment in rev-vdW-DF2, but r²SCAN+rVV10 has a magnetic state that is 3 meV an atom lower, which isn't used.", "method": "Plane-wave PAW DFT in our DFT code. rev-vdW-DF2 made the structures and vibrations, from starts that learned potentials proposed, and r²SCAN+rVV10, optB88-vdW and RPBE are single points on those structures. optB88-vdW is close kin to rev-vdW-DF2, so their agreement shows little, and RPBE has no dispersion, so it binds large fragments too weakly. A star marks what is adsorbed. Each fragment is alone in its cell on a clean face, where a film that grows is crowded and rough. Energies are electronic, with no zero-point energy unless they say so. The slab is Rh64, with its lowest 32 atoms held, in a cell of 1.01 nm² by 22.5 Å, with a dipole correction. Its k-mesh is 2×2 shifted for structures and 3×3 shifted for energies, which are extrapolated from a Gaussian smearing of 0.2 eV. Each energy had a search for lower electronic states. rev-vdW-DF2's also tested for a magnet, and the other methods have spin only where it found one. Wavenumbers are with the slab held still, so by the reduced mass the stretch of a bond to one of its atoms is too low, by up to about half where that atom is much the lighter. Reactants and products are each at their lowest found, and apart, from runs that aren't among those timed here. Free molecules and solids were relaxed in rev-vdW-DF2 too, in cells and meshes of their own, and each method has one cutoff for them and the slab. Atoms count as bonded within 1.22 times the sum of their covalent radii plus 0.1 Å, and hollows of different stacking aren't told apart.", "search": "The learned potential PET-MAD began 18 scans and 40 guesses with the bonds half made, and refined the lowest, which it also tried at 24 other places. Another learned potential climbed from 32 copies of the lowest tops. DFT tried 4 of the lowest paths, and a lower one may exist. Moves between sites and conformers are taken to be faster than the step. One calculator jumped between all these structures, which is the likely cause of any warning on its trajectory's energy.", "known_errors": ["Against 15 barriers of small molecules on Ru, Rh, Ir and NiAl, derived from measurements (three are those of functionals that match molecular beams, one of them RPBE), the mean absolute error was 0.41 eV (46% of the mean size) in rev-vdW-DF2, 0.50 (55%) in r²SCAN+rVV10, 0.35 (39%) in optB88-vdW and 0.16 (18%) in RPBE. On average rev-vdW-DF2 put the 7 from the gas 0.56 eV (77%) too low, the 5 splittings on the surface 0.29 eV (31%) too low and the 3 recombinations 0.28 eV (22%) too high. In rev-vdW-DF2, 29 differences between them of over 0.2 eV (0.87 on average) were 58% off, and 86% had the right sign. So rev-vdW-DF2 missed our pass mark (0.2 eV and 25%, with differences under 50% off and 85% right in sign). RPBE met it. Trends between faces are barely tested. No measured case had a halogen, a precursor or a large ligand, or was on Mo or a silicide.", "A random 162 steps were searched again on PET-MAD alone, about three times as hard and from another seed. In rev-vdW-DF2 its top was over 0.1 eV lower (about 14% of a typical barrier) in 24, and that much higher in 11. Only 10 of the lower ones were converged saddles that lead to the products, and those were at most 0.5 eV lower.", "As a test of the program alone, VASP made r²SCAN+rVV10 single points on the same structures for 1099 steps of smaller fragments without spin. Its barriers differed from our DFT code's by a mean 0.004 eV (0.6% of their mean size), and by at most 0.03."], "outcome": "The top is a saddle that was converged on DFT's forces, with a negative curvature along its mode. DFT relaxations from its two sides gave the structures before and after it. Those could stop at 0.05 eV/Å, so either may be a shelf and no true minimum.", "top_above_the_reactants_eV": {"rev-vdW-DF2": 1.34, "r²SCAN+rVV10": 1.36, "optB88-vdW": 1.34, "RPBE": 1.38, "range": "0.04 eV, 3% of their mean size (0.02 eV without RPBE)"}, "top_above_the_free_molecule_eV": {"rev-vdW-DF2": -0.37, "r²SCAN+rVV10": -0.6, "optB88-vdW": -0.31, "RPBE": 0.57, "range": "1.17 eV, 253% of their mean size (0.29 eV without RPBE)", "signs": "differ, but only by RPBE's"}, "reaction_energy_eV": {"rev-vdW-DF2": -0.27, "r²SCAN+rVV10": -0.39, "optB88-vdW": -0.19, "RPBE": -0.19, "range": "0.20 eV, 77% of their mean size (0.20 eV without RPBE)", "signs": "agree"}, "rates": {"about": "By transition-state theory, at kT/h over the highest in free energy of the top and the two sides, with no tunnelling, diffusion or count of equivalent paths. Where two fragments meet, a constant is per site, and is to be multiplied by both coverages. The adsorbate's atoms vibrate harmonically on a rigid slab, with imaginary modes and those under 50 cm⁻¹ raised to that, which understates the entropy of what is loosely bound.", "°C": [200, 300, 400], "forward": {"rev-vdW-DF2_zero_point_change_to_the_top_eV": -0.11, "rev-vdW-DF2_prefactor_over_the_top_at_300_°C_per_s": "2.9e+13", "log10_rate_constant_per_s": {"rev-vdW-DF2": [0.2, 2.6, 4.3], "r²SCAN+rVV10": [0.0, 2.5, 4.2], "optB88-vdW": [0.2, 2.6, 4.3], "RPBE": [-0.2, 2.3, 4.0], "range": [0.4, 0.3, 0.3], "range_without_RPBE": [0.2, 0.1, 0.1]}}, "backward": {"rev-vdW-DF2_zero_point_change_to_the_top_eV": 0.04, "rev-vdW-DF2_prefactor_over_the_top_at_300_°C_per_s": "2.5e+13", "log10_rate_constant_per_s": {"rev-vdW-DF2": [-4.3, -1.1, 1.0], "r²SCAN+rVV10": [-5.7, -2.3, 0.0], "optB88-vdW": [-3.3, -0.4, 1.7], "RPBE": [-3.8, -0.7, 1.4], "range": [2.4, 1.9, 1.7], "range_without_RPBE": [2.4, 1.9, 1.7]}}, "from_the_gas": {"about": "Of an ideal gas that is trapped at every collision, and then either leaves or takes this step, on 15 sites a nm².", "collisions_per_site_and_s_at_10_Pa": [15000.0, 14000.0, 13000.0], "log10_chance_per_collision": {"rev-vdW-DF2": [-0.3, -0.7, -1.0], "r²SCAN+rVV10": [0.0, 0.0, -0.1], "optB88-vdW": [-0.7, -1.2, -1.5], "RPBE": [-9.9, -8.9, -8.1], "range": [9.9, 8.9, 8.0], "range_without_RPBE": [0.7, 1.2, 1.4]}}}, "in_rev-vdW-DF2": {"apart": {"CH2NH*": "C to 1 Rh; N to 2 Rh", "CH2*": "C to 3 Rh; H to 1 Rh", "NH*": "N to 3 Rh"}, "along_the_path": {"before": {"eV_against_the_top_on_the_structures_mesh": -1.32, "parting_C1–N4_Å": 1.44, "bonded": "C to 1 Rh; N to 2 Rh"}, "top": {"eV_against_the_top_on_the_structures_mesh": 0.0, "parting_C1–N4_Å": 2.04, "bonded": "C to 1 Rh; N to 3 Rh"}, "after": {"eV_against_the_top_on_the_structures_mesh": -1.64, "parting_C1–N4_Å": 4.64, "bonded": "C to 3 Rh; H to 1 Rh; N to 3 Rh"}}, "at_the_top": {"bonds_to_the_slab_Å": {"C1–Rh(s)": [1.95], "N4–Rh(s)": [2.0, 2.01, 2.23]}, "own_bonds_Å": {"C1–H2": 1.1, "C1–H3": 1.1, "N4–H5": 1.03}, "bader_charge_e": -0.5, "bader_charges_e": {"C1": -0.11, "H2": 0.06, "H3": 0.06, "N4": -0.9, "H5": 0.4}, "work_function_eV": {"clean": 5.43, "with_it": 4.82}, "d_band_centre_of_the_bonded_atoms_when_clean_eV": -1.77, "largest_move_of_a_slab_atom_Å": 0.17, "wavenumbers_cm-1": "540i 96 155 360 506 550 643 662 722 728 930 1307 2961 3059 3352", "structure_Å": "C1 0.00 0.00 1.91; H2 0.92 -0.03 2.51; H3 -0.92 -0.03 2.51; N4 0.00 -1.97 1.39; H5 -0.01 -2.36 2.34; Rh(s) 0.00 0.88 0.17; Rh(s) 0.00 -3.77 0.07; Rh(s) -1.40 -1.46 0.05; Rh(s) 1.40 -1.47 0.05"}}, "notes": ["No barrier was sought between the gas and its adsorbed state."], "run_times": ["a search for a fragment's poses with the learned potential PET-MAD (69 atoms): 109 s on 16 vCPUs (Intel Xeon).", "a search for a step's saddles with the learned potential PET-MAD (69 atoms): 912 s on 16 vCPUs (AMD EPYC).", "rev-vdW-DF2 search for a saddle and its ends in our DFT code, with the learned potential PET-MAD choosing the steps, 2 runs (69 atoms): 499 to 825 s each on 16 vCPUs (AMD EPYC).", "rev-vdW-DF2 relaxation of a slab in our DFT code (64 atoms): 27 s on 16 vCPUs (AMD EPYC).", "rev-vdW-DF2 single point on a slab in our DFT code, with a search for lower electronic states, 3 runs (64 to 69 atoms): 21 to 304 s each on 16 vCPUs (AMD EPYC).", "r²SCAN+rVV10 single point on a slab in our DFT code, with a search for lower electronic states, 2 runs (64 to 69 atoms): 103 to 248 s each on 16 vCPUs (AMD EPYC).", "optB88-vdW single point on a slab in our DFT code, with a search for lower electronic states, 2 runs (64 to 69 atoms): 43 to 72 s each on 16 vCPUs (AMD EPYC).", "RPBE single point on a slab in our DFT code, with a search for lower electronic states, 2 runs (64 to 69 atoms): 26 to 53 s each on 16 vCPUs (AMD EPYC).", "searches for saddles and their ends with a learned potential, and not DFT (69 atoms): 13 s on one shared H100.", "rev-vdW-DF2 force constants of an adsorbate by finite differences in our DFT code (69 atoms): 407 s on 16 vCPUs (AMD EPYC)."]}